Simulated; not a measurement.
{"formula": "AlSb", "space_group": "P6_3mc", "property": "band gap", "method": {"name": "HSE06, without phonons or spin–orbit coupling, but for the values that name the coupling", "program": "dft", "known_error": "In our tests on 150 semiconductors to which it gave 1 to 4 eV, HSE06 missed the measured gap by 0.3 eV on average, and was up to about 1 eV too narrow in ionic ones."}, "notes": ["The change that spin–orbit coupling makes to the gap is from HSE06 made self-consistent with it.", "In our tests on 16 gaps under 4 eV, HSE06 with the coupling was 0.2 eV narrower than measured on average, and it can be 1 eV narrower in an ionic crystal."], "values": {"band_gap_eV": 1.64, "gap_type": "direct", "valence_top_at": "Γ", "conduction_bottom_at": "Γ", "least_direct_gap_eV": 1.64, "band_gap_with_spin_orbit_eV": 1.41, "least_direct_gap_with_spin_orbit_eV": 1.41}, "measured": ["Measured on AlSb (zincblende, F-43m): band gap 1.6 eV (0 K).", "Measured on AlSb (phase not stated): band gap 1.6 eV (indirect, approximate absorption edge, optical absorption).", "Measured on AlSb (F-43m): smallest direct gap 2.22 eV.", "Measured on AlSb (zincblende, F-43m): smallest direct gap 2.3 eV (295 K, critical point E0, electroreflectance).", "Measured on AlSb (F-43m): smallest direct gap 2.22 eV (300 K, optical)."], "structure": {"cell": {"a": 4.34, "c": 7.156}, "sites": [["Al", "2b", "1/3", "2/3", 0], ["Sb", "2b", "1/3", "2/3", 0.3736]], "relaxed_in": "r²SCAN+rVV10", "starting_structure": "a calculated one from the Materials Project"}, "ground_state": {"method": "r²SCAN+rVV10", "program": "dft", "energy_above_hull_meV_per_atom": 8, "band_gap_eV": 1.39, "band_gap_with_spin_orbit_eV": 1.17, "magnetic_order": "none"}, "notes_on_the_results": {"notes": ["The remaining notes are on the crystal's structure and ground state.", "The crystal lies 8 meV per atom above another structure of this formula, a measured one (COD 9008832) in space group F-43m."]}, "run_times": {"this_property": ["HSE06 single point with band energies (4 atoms, 144 k-points, bands at 1 k-point): 15 s on 16 vCPUs (AMD EPYC).", "HSE06 single point (4 atoms, 48 k-points): 6 s on 16 vCPUs (AMD EPYC).", "HSE06+SOC single point (4 atoms, 48 k-points): 26 s on 16 vCPUs (AMD EPYC).", "Together these used 13 vCPU-minutes."]}}